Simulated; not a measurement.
{"formula": "Y2Co2B2CN", "space_group": "P4mm", "property": "electric field gradients and quadrupole couplings", "method": {"name": "r²SCAN", "program": "dft", "known_error": "In our tests on 74 crystals, none a known magnet or with a U, 83 quadrupole couplings lay typically 10% from the measured ones, but small ones can be far off, and in four salts with nearly degenerate d orbitals Fe's Mössbauer splittings were mostly 1.6 to 3 times too large."}, "notes": ["The gradients are for atoms at rest. Vzz is the tensor's principal value of largest size. A coupling is the size of eQVzz/h, for the isotope's tabulated quadrupole moment Q (Stone, IAEA, INDC(NDS)-0833, 2021). A site's number counts its element's sites in the structure's order.", "At Y1, Y2, Co, C and N, a coarser mesh of k-points may change the gradient by up to a quarter, or by 0.04 × 10²¹ V/m² where it is small.", "The gradients are those of the magnetic state, whose order, uneven filling of the orbitals or slight distortion can give a site a gradient or an asymmetry that the structure's symmetry forbids. Where it makes a site's atoms differ, the largest is given. An NQR line leaves out the hyperfine field of that order, which would split it.", "The remaining notes are on the crystal's structure and ground state.", "r²SCAN can give a metal moments that are too large, or that the real one lacks, and can choose the wrong order."], "structure": {"cell": {"a": 3.502, "c": 7.563}, "sites": [["Y", "1a", 0, 0, 0], ["Y", "1b", 0.5, 0.5, 0.3305], ["Co", "2c", 0.5, 0, 0.6713], ["B", "1a", 0, 0, 0.5222], ["B", "1b", 0.5, 0.5, 0.8201], ["C", "1a", 0, 0, 0.3202], ["N", "1b", 0.5, 0.5, 0.0158]], "relaxed_in": "r²SCAN", "starting_structure": "a calculated one from the Open Quantum Materials Database"}, "values": {"sites": {"Y1": {"Vzz_1e21_V_per_m2": -4.18, "asymmetry": 0.0}, "Y2": {"Vzz_1e21_V_per_m2": 6.97, "asymmetry": 0.0}, "Co": {"Vzz_1e21_V_per_m2": 4.33, "asymmetry": 0.09, "isotope": "59Co", "quadrupole_coupling_size_MHz": 44.0, "highest_NQR_line_MHz": 9.41}, "B1": {"Vzz_1e21_V_per_m2": -1.31, "asymmetry": 0.0, "Vzz_axis": "along c (towards a neighbouring C)", "isotope": "11B", "quadrupole_coupling_size_MHz": 1.28, "highest_NQR_line_MHz": 0.642}, "B2": {"Vzz_1e21_V_per_m2": -1.13, "asymmetry": 0.0, "Vzz_axis": "along c (towards a neighbouring N)", "isotope": "11B", "quadrupole_coupling_size_MHz": 1.11, "highest_NQR_line_MHz": 0.553}, "C": {"Vzz_1e21_V_per_m2": -0.99, "asymmetry": 0.0}, "N": {"Vzz_1e21_V_per_m2": -0.16, "asymmetry": 0.0, "isotope": "14N", "quadrupole_coupling_size_MHz": 0.078, "highest_NQR_line_MHz": 0.059}}}, "ground_state": {"method": "r²SCAN", "program": "dft", "energy_above_hull_meV_per_atom": 35, "magnetic_order": "antiferromagnetic"}, "notes_on_the_results": {"notes": ["By Löwdin's projections, B1's p orbital along the axis of Vzz holds 0.95 electrons, and the two across it 0.87 each on average; B2's p orbital along the axis of Vzz holds 0.88 electrons, and the two across it 0.87 each on average. These counts move charge from anions to cations, so they compare only between sites with like neighbours, and to about 0.03 electron. In our tests an imbalance of under 0.2 electron followed the gradient poorly."]}, "run_times": {"this_property": ["r²SCAN single point with electric field gradients, 2 runs (16 atoms, spin-polarised): 28 s (484 k-points) and 29 s (972 k-points) on 16 vCPUs (AMD EPYC).", "r²SCAN single point (16 atoms, 512 k-points, spin-polarised): 35 s on 16 vCPUs (AMD EPYC).", "Together these used 25 vCPU-minutes."]}}